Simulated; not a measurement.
{"formula": "Y2Mo3O12", "space_group": "Pbcn", "property": "elastic stiffness", "method": {"name": "r²SCAN, from the stresses under strains of about 1% with the atoms relaxed, at 0 K", "program": "dft", "known_error": "In our tests of r²SCAN on semiconductors and insulators without moments, the bulk modulus was typically 6% from the measured one (167 crystals), and the shear modulus 4%, mostly too high (57)."}, "notes": ["The constants are the independent ones, in Voigt's notation, with x along a and y in the plane of a and b.", "The first three moduli are a polycrystal's, as Hill's means of Reuss's and Voigt's bounds, and they give the sound speeds and the Debye temperature. The hydrostatic bulk modulus is a single crystal's, in the limit of zero pressure. The minimum conductivity is Cahill's estimate of what vibrations alone would carry in the same solid fully disordered, at high temperature, and isn't the crystal's.", "An elastically stable crystal can still have unstable vibrations.", "The remaining notes are on the crystal's structure and ground state.", "A real form can lie above another if it is made at high pressure or temperature. DFT can also misrank two forms, as r²SCAN puts rutile above anatase, and hcp Co above bcc.", "In a wide-gap oxide of Ti, V, Nb, Ta, Mo or W, the gap in r²SCAN is typically 0 to 15% below the measured edge of absorption, by our tests."], "caution": "The crystal's structure or ground state is in some doubt; see the notes after the results.", "structure": {"cell": {"a": 13.981, "b": 10.019, "c": 10.128}, "sites": [["Y", "8d", 0.118, 0.2492, 0.0327], ["Mo", "4c", 0, 0.974, 0.25], ["Mo", "8d", 0.1434, 0.3924, 0.3838], ["O", "8d", 0.0329, 0.3214, 0.4286], ["O", "8d", 0.0606, 0.1273, 0.865], ["O", "8d", 0.0835, 0.0762, 0.1675], ["O", "8d", 0.1395, 0.4338, 0.9111], ["O", "8d", 0.1645, 0.361, 0.215], ["O", "8d", 0.2353, 0.3212, 0.4802]], "relaxed_in": "r²SCAN", "starting_structure": "a calculated one from the Materials Project"}, "values": {"bulk_modulus_GPa": 30.9, "shear_modulus_GPa": 16.3, "young_modulus_GPa": 41.5, "poisson_ratio": 0.28, "elastically_stable": true, "elastic_constants_GPa": {"C11": 37.8, "C12": 9.9, "C13": 9.3, "C22": 72.5, "C23": 44.2, "C33": 72.9, "C44": 25.2, "C55": 11.0, "C66": 11.7}, "density_g_per_cm3": 3.08, "hydrostatic_bulk_modulus_GPa": 27.4, "bulk_modulus_bounds_GPa": [27.4, 34.4], "shear_modulus_bounds_GPa": [14.9, 17.6], "universal_anisotropy_index": 1.1, "bulk_over_shear_modulus": 1.9, "young_moduli_along_x_y_z_GPa": [36.2, 45.2, 45.7], "linear_compressibilities_along_x_y_z_per_TPa": [23.1, 6.46, 6.86], "longitudinal_sound_speed_km_per_s": 4.13, "transverse_sound_speed_km_per_s": 2.3, "mean_sound_speed_km_per_s": 2.56, "debye_temperature_K": 277, "minimum_lattice_thermal_conductivity_W_per_m_K": 0.64}, "measured": ["Measured on Y2(MoO4)3 (tetragonal, P-421m): density 4.79 g/cm³."], "ground_state": {"method": "r²SCAN", "program": "dft", "energy_above_hull_meV_per_atom": 8, "magnetic_order": "none"}, "notes_on_the_results": {"notes": ["The remaining notes are on the crystal's structure and ground state.", "The crystal lies 8 meV per atom above another structure of this formula, one built by analogy with a form of Sm₂Mo₃O₁₂, in space group C2/c."]}, "run_times": {"this_property": ["r²SCAN relaxation in a fixed cell for the elastic constants, 7 runs (68 atoms, 3×3×3 k-mesh): from 67 s (3 steps) to 3.1 min (6 steps) on 16 vCPUs (AMD EPYC), summing to 14 min."]}}